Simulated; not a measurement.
{"formula": "MnIrO4", "space_group": "P2_1/c", "property": "magnetic ground state among collinear orders", "method": {"name": "r²SCAN+U (U = 1.7 eV on Mn)", "program": "The DFT code, and the DFT code for spin–orbit coupling, in r²SCAN's locally collinear form", "known_error": "On oxides and halides with a U in our tests, it told rightly whether a magnet has a net moment or is an antiferromagnet in 158 of 184, missed measured ordered moments by 0.3 μB on average, and gave an order to 10 of 11 that really have none. Its competing phases and elements may have used any of our builds. Put on one zero, their energies agreed within 0.13 meV per atom in nine of ten, but about one magnetic run in fifty ended in another state."}, "notes": ["The moments are spins alone, and a site's is that within a sphere whose radius is about 0.4 of its atom's shortest bond.", "A label such as O1 counts that element's sites, in the structure's order.", "The values with spin–orbit coupling rest on a further run, with no atom moved and the spins started along c. All the others leave it out."], "caution": "Some of these results are doubtful; see the notes after them.", "values": {"magnetic_order": "antiferromagnetic", "kind_of_order_is_decided_in_this_method": true, "net_moment_μB_per_formula_unit": 0.0, "site_moments_μB": {"Mn": [2.64, -2.64], "Ir": [0.28, -0.28], "O1": [0.03, -0.03], "O2": [0.09, -0.09]}, "with_spin_orbit": {"sizes_of_spin_moments_μB": {"Mn": 2.63, "Ir": 0.25}, "net_spin_moment_μB_per_formula_unit": 0.16}, "without_it_on_the_same_k_points": {"sizes_of_spin_moments_μB": {"Mn": 2.63, "Ir": 0.29}, "net_spin_moment_μB_per_formula_unit": 0.0}, "list_of_orders": [{"order": "parallel spins on Mn with Ir opposed", "energy_meV_per_magnetic_atom": 0}, {"order": "spins opposed in half of the Mn–Mn pairs at 3.51 Å, none at 5.41 Å and all at 5.43 Å", "energy_meV_per_magnetic_atom": 2.8}, {"order": "the ground state's order (spins opposed in all of the Mn–Mn pairs at 3.51 Å, none at 5.41 Å and none at 5.43 Å)", "energy_meV_per_magnetic_atom": 6.0}, {"order": "spins opposed in half of the Mn–Mn pairs at 3.51 Å, all at 5.41 Å and none at 5.43 Å", "energy_meV_per_magnetic_atom": 18.1}]}, "structure": {"cell": {"a": 5.374, "b": 4.471, "c": 5.371, "beta": 111.8}, "sites": [["Mn", "2a", 0, 0, 0], ["Ir", "2d", 0.5, 0, 0.5], ["O", "4e", 0.1443, 0.2026, 0.3351], ["O", "4e", 0.3411, 0.6881, 0.6407]], "relaxed_in": "r²SCAN+U (U = 1.7 eV on Mn)", "starting_structure": "a calculated one from the Alexandria database"}, "ground_state": {"method": "r²SCAN+U", "program": "The DFT code, and the DFT code for spin–orbit coupling, in r²SCAN's locally collinear form", "energy_above_hull_meV_per_atom": 13}, "notes_on_the_results": {"notes": ["That build's U acts on slightly different orbitals, and its runs started from the ground state's moments, but not from its filling of the orbitals. With the coupling, single spins ended up to 15° from their starting order and axis, so its changes include that. Of the runs with and without the coupling, the DFT code warned, as it usually does for a metal with a U, that a state with another order of spins, orbitals or charges may be lower and have a gap.", "With spin–orbit coupling, Ir's spin density can point many ways within each atom, and r²SCAN has no unique form for that. The run with it takes the locally collinear form, which follows the spin's direction at each point. The gap and Ir's spin can depend strongly on that choice, and on the code. The projected form, which is the DFT code's default and takes only the spin along one axis, tends to give narrower gaps, and the multicollinear form wider ones. None is known to be the most accurate.", "The integral of the spin density's size, whatever its direction, is 3.76 μB per formula unit with the coupling and 3.82 without it.", "By their coarse meshes of k-points, the list's energies can be several meV off.", "Spins are opposed in all of the Mn–Mn pairs at 3.49 Å and in none at 4.47 Å. The spins form alternating (001) layers, 2.5 Å apart.", "This is the lowest state found from 26 collinear starts. The list's distances and energies, per Mn, are from rougher runs with fewer k-points, on the structure relaxed from parallel spins. With the two compared states relaxed and with the full k-points, this state lies 8.5 meV per Mn below the state whose large Mn spins are parallel. The list leaves out further states, from +29 up.", "This order ends lower than in the list, after a relaxation that strains the crystal by up to 1.3% and shifts atoms by up to 0.06 Å.", "The electrons with a U may settle in several states, and this is the lowest that a search found in this cell.", "The crystal comes out as a metal with its U, which suits insulators: a U favours moments, and an order of charges or orbitals that would open a gap can be missed."]}}